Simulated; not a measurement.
{"formula": "C2H6BaN8O4", "space_group": "C2/c", "property": "spin–orbit splittings at the band edges", "method": {"name": "r²SCAN with spin–orbit coupling", "program": "dft", "known_error": "In our tests on 11 semiconductors with no atom heavier than tellurium, r²SCAN's split-off energies were typically 5% under the measured ones (in Carrier and Wei, arXiv:cond-mat/0403409), while its gaps are usually too narrow, and its spin splittings have had only one test against measurement (Sakano et al., arXiv:1205.3005)."}, "notes": ["The bands, and so the gap, were made self-consistent with spin–orbit coupling, with no atom moved.", "The crystal has an inversion, which with time reversal keeps every level twofold, so no band's spins are split.", "Coordinates of k are in the reciprocal axes of the conventional cell.", "The remaining notes are on the crystal's structure and ground state.", "The gap in r²SCAN+rVV10 is typically 20 to 30% too narrow, by our tests."], "structure": {"cell": {"a": 15.451, "b": 6.156, "c": 9.143, "beta": 107.06}, "sites": [["Ba", "4e", 0, 0.1416, 0.25], ["C", "8f", 0.1931, 0.4619, 0.8533], ["O", "8f", 0.0101, 0.2451, 0.5673], ["O", "8f", 0.1077, 0.4836, 0.8116], ["N", "8f", 0.1644, 0.0228, 0.0072], ["N", "8f", 0.1678, 0.0971, 0.1413], ["N", "8f", 0.2461, 0.387, 0.7707], ["N", "8f", 0.25, 0.4878, 0.4921], ["H", "8f", 0.044, 0.3188, 0.9234], ["H", "8f", 0.0578, 0.3279, 0.6411], ["H", "8f", 0.2377, 0.4333, 0.5944]], "relaxed_in": "r²SCAN+rVV10", "starting_structure": "a measured one from the Crystallography Open Database"}, "values": {"r²SCAN_gap_without_the_coupling_eV": 4.09, "r²SCAN_gap_with_the_coupling_eV": 4.09, "valence_top_at": "Γ", "conduction_bottom_at": "near k = (0.98, 0, 0)", "valence_spin_splitting_meV": 0, "valence_spin_splitting_coefficient_α_eV_Å": 0, "conduction_spin_splitting_meV": 0, "conduction_spin_splitting_coefficient_α_eV_Å": 0}, "ground_state": {"method": "r²SCAN+rVV10", "program": "dft", "energy_above_hull_meV_per_atom": 204, "magnetic_order": "none"}, "notes_on_the_results": {"notes": ["Without the coupling, the valence edge at Γ has three levels within 200 meV. With it, the second pair of levels there lies 80 meV lower than the first, and the third 200 meV lower. The closest fit to one threefold level has a split-off energy of 4.4 meV. That doesn't count as a value, since unrelated levels can fit so small an energy by chance.", "Without the coupling, the conduction edge isn't a threefold level that lies clear of the other bands, so it gets no split-off energy."]}, "run_times": {"this_property": ["r²SCAN single point, 2 runs (42 atoms): 9 s (30 k-points) and 13 s (96 k-points) on 16 vCPUs (AMD EPYC).", "r²SCAN single point with band energies, 2 runs (42 atoms, 30 k-points): 9 s (bands at 10 k-points) and 17 s (bands at 58 k-points) on 16 vCPUs (AMD EPYC).", "r²SCAN+SOC single point with band energies (42 atoms, 30 k-points, with a search for the band edges over many further k-points): 22 s on 16 vCPUs (AMD EPYC).", "Together these used 19 vCPU-minutes."]}}